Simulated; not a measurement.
{"formula": "CaScO(BO3)", "space_group": "Pnma", "property": "infrared spectrum", "method": {"name": "r²SCAN, from the harmonic vibrations at Γ and the Born charges", "program": "dft", "known_error": "In our tests of r²SCAN on 200 measured infrared and Raman lines of 41 crystals, half of the frequencies were within 1.6% and nine in ten within 7%, soft ones worst, but no intensity was compared with a measurement."}, "notes": ["By symmetry, the optical modes are 14Ag + 7B1g + 14B2g + 7B3g, seen in Raman spectra alone; 13B1u + 6B2u + 13B3u, seen in infrared spectra alone; and 7Au, seen in neither.", "The lines are at their harmonic, transverse frequencies. Stability away from Γ wasn't calculated. Intensities are areas, averaged over directions and for a mole of the formula as it's written. A relative one has the largest as 100, and is null where symmetry forbids the line. Brackets give the direction of the field that is absorbed. Only the main shares of the kinetic energy are given. A line with no motion named may still stretch bonds.", "The remaining notes are on the crystal's structure and ground state.", "The gap in r²SCAN is typically 20 to 30% too narrow, by our tests."], "caution": "Some of these results are doubtful; see the notes after them.", "structure": {"cell": {"a": 10.273, "b": 3.349, "c": 9.386}, "sites": [["Ca", "4c", 0.089, 0.25, 0.1563], ["Sc", "4c", 0.1085, 0.25, 0.5733], ["B", "4c", 0.1967, 0.25, 0.8649], ["O", "4c", 0.0028, 0.25, 0.3839], ["O", "4c", 0.0636, 0.25, 0.8751], ["O", "4c", 0.2577, 0.25, 0.7339], ["O", "4c", 0.2682, 0.25, 0.9897]], "relaxed_in": "r²SCAN", "starting_structure": "a measured one from the Crystallography Open Database"}, "values": {"infrared_active_lines": 32, "strongest_line_cm-1": 1234, "its_intensity_km_per_mol": 1269, "total_intensity_km_per_mol": 6233, "highest_polar_longitudinal_frequency_cm-1": 1373, "lines": [{"frequency_cm-1": 85, "symmetry": "Au", "relative_intensity": null, "raman_active": false, "kinetic_energy": "Sc 54%, O 36%"}, {"frequency_cm-1": 97, "symmetry": "B3u (∥ a)", "relative_intensity": 0, "raman_active": false, "kinetic_energy": "O 49%, Sc 30%, Ca 18%"}, {"frequency_cm-1": 102, "symmetry": "Au", "relative_intensity": null, "raman_active": false, "kinetic_energy": "Ca 51%, O 40%"}, {"frequency_cm-1": 113, "symmetry": "B1u (∥ c)", "relative_intensity": 9, "raman_active": false, "kinetic_energy": "O 62%, Sc 30%"}, {"frequency_cm-1": 115, "symmetry": "B2g", "relative_intensity": null, "raman_active": true, "kinetic_energy": "O 45%, Sc 26%, Ca 26%"}, {"frequency_cm-1": 117, "symmetry": "B1g", "relative_intensity": null, "raman_active": true, "kinetic_energy": "Ca 55%, O 40%"}, {"frequency_cm-1": 126, "symmetry": "B3g", "relative_intensity": null, "raman_active": true, "kinetic_energy": "Ca 53%, O 45%"}, {"frequency_cm-1": 136, "symmetry": "Ag", "relative_intensity": null, "raman_active": true, "kinetic_energy": "Sc 69%, O 26%"}, {"frequency_cm-1": 142, "symmetry": "B2u (∥ b)", "relative_intensity": 0, "raman_active": false, "kinetic_energy": "Sc 42%, Ca 35%, O 22%"}, {"frequency_cm-1": 161, "symmetry": "B3u (∥ a)", "relative_intensity": 0, "raman_active": false, "kinetic_energy": "O 48%, Ca 36%"}, {"frequency_cm-1": 163, "symmetry": "Ag", "relative_intensity": null, "raman_active": true, "kinetic_energy": "Ca 56%, O 35%"}, {"frequency_cm-1": 167, "symmetry": "B1u (∥ c)", "relative_intensity": 7, "raman_active": false, "kinetic_energy": "O 44%, Sc 36%"}, {"frequency_cm-1": 185, "symmetry": "Ag", "relative_intensity": null, "raman_active": true, "kinetic_energy": "O 58%, Ca 24%", "motion": "shifts BO₃ groups"}, {"frequency_cm-1": 186, "symmetry": "B3g", "relative_intensity": null, "raman_active": true, "kinetic_energy": "O 55%, Sc 17%, Ca 16%", "motion": "shifts BO₃ groups"}, {"frequency_cm-1": 190, "symmetry": "B2u (∥ b)", "relative_intensity": 27, "raman_active": false, "kinetic_energy": "O 73%", "motion": "stretches Sc–O"}, {"frequency_cm-1": 199, "symmetry": "B1g", "relative_intensity": null, "raman_active": true, "kinetic_energy": "O 52%, Sc 30%"}, {"frequency_cm-1": 208, "symmetry": "Au", "relative_intensity": null, "raman_active": false, "kinetic_energy": "O 74%, Sc 23%", "motion": "turns BO₃ groups"}, {"frequency_cm-1": 214, "symmetry": "B3g", "relative_intensity": null, "raman_active": true, "kinetic_energy": "Sc 78%, O 15%", "motion": "stretches Sc–O"}, {"frequency_cm-1": 216, "symmetry": "Ag", "relative_intensity": null, "raman_active": true, "kinetic_energy": "O 47%, Ca 40%"}, {"frequency_cm-1": 220, "symmetry": "B1g", "relative_intensity": null, "raman_active": true, "kinetic_energy": "Sc 62%, O 36%", "motion": "stretches Sc–O"}, {"frequency_cm-1": 220, "symmetry": "B2g", "relative_intensity": null, "raman_active": true, "kinetic_energy": "Ca 49%, Sc 30%, O 19%"}, {"frequency_cm-1": 226, "symmetry": "B3u (∥ a)", "relative_intensity": 0, "raman_active": false, "kinetic_energy": "Sc 43%, Ca 40%, O 16%"}, {"frequency_cm-1": 228, "symmetry": "B1u (∥ c)", "relative_intensity": 12, "raman_active": false, "kinetic_energy": "Ca 62%, O 24%"}, {"frequency_cm-1": 244, "symmetry": "Au", "relative_intensity": null, "raman_active": false, "kinetic_energy": "O 81%, B 17%", "motion": "shifts BO₃ groups"}, {"frequency_cm-1": 252, "symmetry": "B1g", "relative_intensity": null, "raman_active": true, "kinetic_energy": "O 85%", "motion": "turns BO₃ groups"}, {"frequency_cm-1": 264, "symmetry": "B1u (∥ c)", "relative_intensity": 5, "raman_active": false, "kinetic_energy": "Ca 41%, O 34%, Sc 22%"}, {"frequency_cm-1": 265, "symmetry": "B2u (∥ b)", "relative_intensity": 2, "raman_active": false, "kinetic_energy": "O 99%", "motion": "turns BO₃ groups"}, {"frequency_cm-1": 266, "symmetry": "B3g", "relative_intensity": null, "raman_active": true, "kinetic_energy": "O 97%", "motion": "turns BO₃ groups"}, {"frequency_cm-1": 266, "symmetry": "B2g", "relative_intensity": null, "raman_active": true, "kinetic_energy": "Ca 42%, O 34%, Sc 16%"}, {"frequency_cm-1": 273, "symmetry": "B2g", "relative_intensity": null, "raman_active": true, "kinetic_energy": "O 39%, Sc 33%, Ca 24%"}, {"frequency_cm-1": 289, "symmetry": "Ag", "relative_intensity": null, "raman_active": true, "kinetic_energy": "O 53%, Ca 41%"}, {"frequency_cm-1": 295, "symmetry": "B2u (∥ b)", "relative_intensity": 17, "raman_active": false, "kinetic_energy": "O 60%, Ca 34%"}, {"frequency_cm-1": 296, "symmetry": "Au", "relative_intensity": null, "raman_active": false, "kinetic_energy": "O 62%, Ca 35%"}, {"frequency_cm-1": 302, "symmetry": "B3u (∥ a)", "relative_intensity": 7, "raman_active": false, "kinetic_energy": "O 38%, Sc 34%, Ca 25%"}, {"frequency_cm-1": 303, "symmetry": "B1g", "relative_intensity": null, "raman_active": true, "kinetic_energy": "O 69%, Ca 24%"}, {"frequency_cm-1": 304, "symmetry": "B3g", "relative_intensity": null, "raman_active": true, "kinetic_energy": "O 70%, Ca 26%", "motion": "turns BO₃ groups"}, {"frequency_cm-1": 307, "symmetry": "B1u (∥ c)", "relative_intensity": 7, "raman_active": false, "kinetic_energy": "O 46%, Ca 39%"}, {"frequency_cm-1": 311, "symmetry": "B2g", "relative_intensity": null, "raman_active": true, "kinetic_energy": "Ca 41%, O 28%, Sc 24%"}, {"frequency_cm-1": 325, "symmetry": "B3u (∥ a)", "relative_intensity": 44, "raman_active": false, "kinetic_energy": "Ca 53%, O 39%"}, {"frequency_cm-1": 332, "symmetry": "Ag", "relative_intensity": null, "raman_active": true, "kinetic_energy": "O 49%, Ca 29%, Sc 18%"}, {"frequency_cm-1": 335, "symmetry": "B2g", "relative_intensity": null, "raman_active": true, "kinetic_energy": "O 81%"}, {"frequency_cm-1": 355, "symmetry": "B1u (∥ c)", "relative_intensity": 11, "raman_active": false, "kinetic_energy": "O 66%, Sc 21%", "motion": "stretches Sc–O"}, {"frequency_cm-1": 355, "symmetry": "B3u (∥ a)", "relative_intensity": 11, "raman_active": false, "kinetic_energy": "O 78%", "motion": "stretches Sc–O"}, {"frequency_cm-1": 367, "symmetry": "Ag", "relative_intensity": null, "raman_active": true, "kinetic_energy": "O 62%, Sc 33%", "motion": "stretches Sc–O"}, {"frequency_cm-1": 404, "symmetry": "B2u (∥ b)", "relative_intensity": 49, "raman_active": false, "kinetic_energy": "O 85%", "motion": "stretches Sc–O"}, {"frequency_cm-1": 405, "symmetry": "B2g", "relative_intensity": null, "raman_active": true, "kinetic_energy": "O 92%", "motion": "stretches Sc–O"}, {"frequency_cm-1": 405, "symmetry": "Au", "relative_intensity": null, "raman_active": false, "kinetic_energy": "O 86%", "motion": "stretches Sc–O"}, {"frequency_cm-1": 446, "symmetry": "B1g", "relative_intensity": null, "raman_active": true, "kinetic_energy": "O 96%", "motion": "stretches Sc–O"}, {"frequency_cm-1": 446, "symmetry": "B3g", "relative_intensity": null, "raman_active": true, "kinetic_energy": "O 96%", "motion": "stretches Sc–O"}, {"frequency_cm-1": 450, "symmetry": "B2g", "relative_intensity": null, "raman_active": true, "kinetic_energy": "Sc 57%, O 31%", "motion": "stretches Sc–O"}, {"frequency_cm-1": 453, "symmetry": "Ag", "relative_intensity": null, "raman_active": true, "kinetic_energy": "Sc 56%, O 42%", "motion": "stretches Sc–O"}, {"frequency_cm-1": 479, "symmetry": "B1u (∥ c)", "relative_intensity": 33, "raman_active": false, "kinetic_energy": "O 82%", "motion": "stretches Sc–O"}, {"frequency_cm-1": 498, "symmetry": "B3u (∥ a)", "relative_intensity": 22, "raman_active": false, "kinetic_energy": "O 81%", "motion": "stretches Sc–O"}, {"frequency_cm-1": 515, "symmetry": "B3u (∥ a)", "relative_intensity": 3, "raman_active": false, "kinetic_energy": "O 76%, Sc 20%", "motion": "stretches Sc–O"}, {"frequency_cm-1": 542, "symmetry": "Ag", "relative_intensity": null, "raman_active": true, "kinetic_energy": "O 99%"}, {"frequency_cm-1": 546, "symmetry": "B2g", "relative_intensity": null, "raman_active": true, "kinetic_energy": "O 97%", "motion": "stretches Sc–O"}, {"frequency_cm-1": 566, "symmetry": "B1u (∥ c)", "relative_intensity": 0, "raman_active": false, "kinetic_energy": "O 73%, Sc 19%", "motion": "stretches Sc–O"}, {"frequency_cm-1": 609, "symmetry": "B2g", "relative_intensity": null, "raman_active": true, "kinetic_energy": "O 89%", "motion": "bends BO₃ groups"}, {"frequency_cm-1": 609, "symmetry": "B3u (∥ a)", "relative_intensity": 0, "raman_active": false, "kinetic_energy": "O 92%", "motion": "bends BO₃ groups"}, {"frequency_cm-1": 619, "symmetry": "Ag", "relative_intensity": null, "raman_active": true, "kinetic_energy": "O 91%", "motion": "bends BO₃ groups"}, {"frequency_cm-1": 621, "symmetry": "B1u (∥ c)", "relative_intensity": 0, "raman_active": false, "kinetic_energy": "O 91%", "motion": "bends BO₃ groups"}, {"frequency_cm-1": 636, "symmetry": "Ag", "relative_intensity": null, "raman_active": true, "kinetic_energy": "O 87%", "motion": "bends BO₃ groups"}, {"frequency_cm-1": 639, "symmetry": "B3u (∥ a)", "relative_intensity": 0, "raman_active": false, "kinetic_energy": "O 90%", "motion": "bends BO₃ groups"}, {"frequency_cm-1": 641, "symmetry": "B2g", "relative_intensity": null, "raman_active": true, "kinetic_energy": "O 89%", "motion": "bends BO₃ groups"}, {"frequency_cm-1": 642, "symmetry": "B1u (∥ c)", "relative_intensity": 0, "raman_active": false, "kinetic_energy": "O 87%", "motion": "bends BO₃ groups"}, {"frequency_cm-1": 718, "symmetry": "Au", "relative_intensity": null, "raman_active": false, "kinetic_energy": "B 79%, O 21%", "motion": "bends BO₃ groups"}, {"frequency_cm-1": 718, "symmetry": "B1g", "relative_intensity": null, "raman_active": true, "kinetic_energy": "B 79%, O 21%", "motion": "bends BO₃ groups"}, {"frequency_cm-1": 718, "symmetry": "B3g", "relative_intensity": null, "raman_active": true, "kinetic_energy": "B 79%, O 21%", "motion": "bends BO₃ groups"}, {"frequency_cm-1": 718, "symmetry": "B2u (∥ b)", "relative_intensity": 14, "raman_active": false, "kinetic_energy": "B 79%, O 21%", "motion": "bends BO₃ groups"}, {"frequency_cm-1": 951, "symmetry": "B2g", "relative_intensity": null, "raman_active": true, "kinetic_energy": "O 99%", "motion": "stretches B–O symmetrically"}, {"frequency_cm-1": 953, "symmetry": "Ag", "relative_intensity": null, "raman_active": true, "kinetic_energy": "O 100%", "motion": "stretches B–O symmetrically"}, {"frequency_cm-1": 954, "symmetry": "B3u (∥ a)", "relative_intensity": 0, "raman_active": false, "kinetic_energy": "O 99%", "motion": "stretches B–O symmetrically"}, {"frequency_cm-1": 955, "symmetry": "B1u (∥ c)", "relative_intensity": 0, "raman_active": false, "kinetic_energy": "O 99%", "motion": "stretches B–O symmetrically"}, {"frequency_cm-1": 1234, "symmetry": "B1u (∥ c)", "relative_intensity": 100, "raman_active": false, "kinetic_energy": "B 77%, O 23%", "motion": "stretches B–O antisymmetrically"}, {"frequency_cm-1": 1237, "symmetry": "Ag", "relative_intensity": null, "raman_active": true, "kinetic_energy": "B 77%, O 23%", "motion": "stretches B–O antisymmetrically"}, {"frequency_cm-1": 1248, "symmetry": "B3u (∥ a)", "relative_intensity": 96, "raman_active": false, "kinetic_energy": "B 74%, O 25%", "motion": "stretches B–O antisymmetrically"}, {"frequency_cm-1": 1301, "symmetry": "Ag", "relative_intensity": null, "raman_active": true, "kinetic_energy": "B 73%, O 27%", "motion": "stretches B–O antisymmetrically"}, {"frequency_cm-1": 1315, "symmetry": "B1u (∥ c)", "relative_intensity": 5, "raman_active": false, "kinetic_energy": "B 71%, O 29%", "motion": "stretches B–O antisymmetrically"}, {"frequency_cm-1": 1328, "symmetry": "B2g", "relative_intensity": null, "raman_active": true, "kinetic_energy": "B 72%, O 28%", "motion": "stretches B–O antisymmetrically"}, {"frequency_cm-1": 1332, "symmetry": "B3u (∥ a)", "relative_intensity": 9, "raman_active": false, "kinetic_energy": "B 71%, O 28%", "motion": "stretches B–O antisymmetrically"}, {"frequency_cm-1": 1363, "symmetry": "B2g", "relative_intensity": null, "raman_active": true, "kinetic_energy": "B 71%, O 29%", "motion": "stretches B–O antisymmetrically"}]}, "ground_state": {"method": "r²SCAN", "program": "dft", "energy_above_hull_meV_per_atom": 0, "magnetic_order": "none"}, "notes_on_the_results": {"notes": ["The second strongest line, at 1248 cm⁻¹, is 96% as strong as the strongest, so a small error could make them change places.", "The Born charges, as means over directions and each element's atoms, are 2.46 for Ca, 3.64 for Sc, 2.13 for B and −2.06 for O."]}, "run_times": {"this_property": ["r²SCAN DFPT Γ-point phonons, permittivity and Born charges with their ground state (28 atoms, 32 k-points, 32-point k-mesh for the density and further k-points of its own for the field's response): 44 s on 16 vCPUs (AMD EPYC)."]}}